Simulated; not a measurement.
{"formula": "YCuS2", "space_group": "R-3m", "property": "relaxed structure and formation energy", "method": {"name": "r²SCAN+rVV10", "program": "dft"}, "notes": ["A learned potential took the relaxation's first steps, and DFT finished it. No distortion of lower symmetry was looked for, except any that an order of spins or orbitals brings, so the crystal may be unstable against one.", "The hull is built from a list of measured and predicted phases of these elements, in the same method. Most of those were relaxed by a learned potential and then loosely by DFT, which in a few left the potential's cell as it was.", "In our tests the cohesive energies of 22 transition metals missed by 0.4 eV per atom on average, and a compound carries its elements' errors in proportion.", "The formation energy is relative to hcp Y (ferromagnetic in r²SCAN+rVV10, unlike the real metal; the moments lower that metal by about 40 meV per Y atom), fcc Cu and orthorhombic S₈.", "r²SCAN+rVV10 puts Cu's and Ag's filled d levels too high, so such a compound's gap is typically 0.6 to 1.1 eV too narrow, and can close."], "caution": "Some of these results are doubtful; see the notes after them.", "structure": {"cell": {"a": 4.056, "c": 21.145}, "sites": [["Y", "3a", 0, 0, 0], ["Cu", "3b", 0, 0, 0.5], ["S", "6c", 0, 0, 0.4002]], "relaxed_in": "r²SCAN+rVV10", "before_relaxation": {"source": "a calculated one from the Alexandria database", "space_group": "R-3m", "cell": {"a": 4.111, "c": 21.207}, "sites": [["Y", "3a", 0, 0, 0], ["Cu", "3b", 0, 0, 0.5], ["S", "6c", 0, 0, 0.3995]]}}, "values": {"formation_energy_eV_per_atom": -1.491, "energy_above_hull_meV_per_atom": 137, "cohesive_energy_eV_per_atom": 5.15, "band_gap_eV": 2.04, "gap_is_direct": false, "least_direct_gap_eV": 2.52, "density_g_per_cm3": 3.58, "volume_Å3_per_atom": 25.1, "magnetic_order": "none", "dimensions_of_bonding": 3, "is_polar": false, "nearest_neighbours_Å": {"Cu–S": 2.11, "Y–S": 2.73}, "neighbours": {"Y": "6 S at 2.73 Å [YS₆ octahedron, angles 84 to 96°]", "Cu": "2 S at 2.11 Å (180° apart)", "S": "1 Cu at 2.11 Å and 3 Y at 2.73 Å"}, "lowest_mixture_of_other_formulas": [{"formula": "YCu3S3", "space_group": "R-3", "share_of_atoms": 0.583, "formation_energy_eV_per_atom": -1.02, "structure_is_from": "the Materials Project"}, {"formula": "Y2S3", "space_group": "Pnma", "share_of_atoms": 0.417, "formation_energy_eV_per_atom": -2.427, "structure_is_from": "the Materials Project"}], "energy_above_that_mixture_meV_per_atom": 115}, "measured": ["Measured on YCuS2 (Pnma): volume 21.06 Å³/atom (diffraction)."], "notes_on_the_results": {"notes": ["Through its 6 S, Y shares edges with 6 Y. That count leaves out Cu.", "The crystal lies 137 meV per atom above another structure of this formula, one built by analogy with a form of TbCuS₂, in space group P2_1/c. That structure has a formation energy of −1.628 eV per atom and 18.4 Å³ per atom, and is listed with 16 atoms in its primitive cell. On its own mesh of k-points, that structure's gap is 1.5 eV in r²SCAN+rVV10.", "The Y₂S₃ in the mixture lies 10 meV per atom below a measured form, which is in space group P2_1/m (COD 4030479).", "Another structure of this formula, one from the Materials Project in space group Pnma, lies 118 meV per atom below the crystal.", "No moments survive from a start with parallel spins.", "The band gap is indirect, from the zone-boundary point k = (0, 0, 1.5) to a point near k = (0.4, 0, 1.2). The least direct gap lies at the zone-boundary point k = (0.5, 0, 0.5). Here k is in the reciprocal axes of the conventional cell."], "on_the_method": {"known_error": "On compounds with a large volume per atom in our tests, it missed measured formation enthalpies by 0.06 eV per atom and volumes by 1.7% on average. Its competing phases and elements may have used any of our builds. Put on one zero, their energies agreed within 0.13 meV per atom in nine of ten, but about one magnetic run in fifty ended in another state."}}, "run_times": {"relaxation_and_ground_state": ["The learned potential PET-MAD, first guess at the structure, which DFT may not use (4 atoms): 12 s on 4 vCPUs (Intel Xeon).", "r²SCAN+rVV10 single point, 2 runs (4 atoms): 7 s (400 k-points) and 9 s (108 k-points, spin-polarised) on 4 vCPUs (Intel Xeon).", "r²SCAN+rVV10 relaxation (4 atoms, 108 k-points, 5 steps): 7 s on 4 vCPUs (Intel Xeon).", "r²SCAN+rVV10 single point with band energies, 3 runs (4 atoms, 108 k-points): from 5 s (bands at 28 k-points) to 8 s (bands at 68 k-points) on 4 vCPUs (Intel Xeon), summing to 19 s.", "Together these used 3.6 vCPU-minutes."]}}